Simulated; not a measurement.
{"formula": "Zr2Nb4Ga3C3", "space_group": "C2/c", "property": "electric field gradients and quadrupole couplings", "method": {"name": "r²SCAN", "program": "dft", "known_error": "In our tests on 74 crystals, 83 quadrupole couplings of various elements lay typically 10% from the measured ones, and within 25% four times in five, though small ones can be far off."}, "notes": ["The gradients are for atoms at rest. Vzz is the tensor's principal value of largest size. A coupling is the size of eQVzz/h, for the isotope's tabulated quadrupole moment Q (Stone, IAEA, INDC(NDS)-0833, 2021). A site's number counts its element's sites in the structure's order."], "caution": "Some of these results are doubtful; see the notes after them.", "values": {"sites": {"Zr": {"Vzz_1e21_V_per_m2": 1.94, "asymmetry": 0.65, "isotope": "91Zr", "quadrupole_coupling_size_MHz": 8.25, "highest_NQR_line_MHz": 2.31}, "Nb1": {"Vzz_1e21_V_per_m2": 2.46, "asymmetry": 0.59, "isotope": "93Nb", "quadrupole_coupling_size_MHz": 19.1, "highest_NQR_line_MHz": 3.08}, "Nb2": {"Vzz_1e21_V_per_m2": 2.55, "asymmetry": 0.54, "isotope": "93Nb", "quadrupole_coupling_size_MHz": 19.8, "highest_NQR_line_MHz": 3.22}, "Ga1": {"Vzz_1e21_V_per_m2": -13.9, "asymmetry": 0.23, "Vzz_axis": "at 37° to its shortest bond (to Nb)", "isotope": "69Ga", "quadrupole_coupling_size_MHz": 57.6, "highest_NQR_line_MHz": 29.0}, "Ga2": {"Vzz_1e21_V_per_m2": -14.1, "asymmetry": 0.26, "Vzz_axis": "at 37° to its shortest bond (to Nb)", "isotope": "69Ga", "quadrupole_coupling_size_MHz": 58.4, "highest_NQR_line_MHz": 29.5}, "C1": {"Vzz_1e21_V_per_m2": 0.58, "asymmetry": 0.12}, "C2": {"Vzz_1e21_V_per_m2": 0.38, "asymmetry": 0.94}}}, "structure": {"cell": {"a": 9.559, "b": 5.517, "c": 14.134, "beta": 103.23}, "sites": [["Zr", "8f", 0.0466, 0.0818, 0.8981], ["Nb", "8f", 0.1119, 0.4112, 0.085], ["Nb", "8f", 0.2239, 0.4192, 0.415], ["Ga", "4e", 0, 0.5194, 0.25], ["Ga", "8f", 0.1994, 0.115, 0.2516], ["C", "4c", 0.25, 0.25, 0], ["C", "8f", 0.0841, 0.2518, 0.5]], "relaxed_in": "r²SCAN", "starting_structure": "a calculated one from the Open Quantum Materials Database"}, "ground_state": {"method": "r²SCAN", "program": "dft", "energy_above_hull_meV_per_atom": 0, "magnetic_order": "none"}, "notes_on_the_results": {"notes": ["By Löwdin's projections, Ga1's p orbital along the axis of Vzz holds 1.01 electrons, and the two across it 0.66 each on average; Ga2's p orbital along the axis of Vzz holds 1.01 electrons, and the two across it 0.66 each on average. These counts move charge from anions to cations, so they compare only between sites with like neighbours, and to about 0.03 electron. In our tests such counts followed large changes of a gradient, but not always those of about 10%.", "At Zr, Nb1, Nb2, C1 and C2, a coarser mesh of k-points may change the gradient by up to a quarter, or by 0.04 × 10²¹ V/m² where it is small.", "Where the asymmetry is near 1, Vzz's sign and axis say little."]}, "run_times": {"this_property": ["r²SCAN single point with electric field gradients, 2 runs (24 atoms): 43 s (243 k-points) and 75 s (576 k-points) on 16 vCPUs (Intel Xeon).", "r²SCAN single point (24 atoms, 243 k-points): 18 s on 16 vCPUs (AMD EPYC).", "Together these used 36 vCPU-minutes."]}}